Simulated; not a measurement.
{"material": "amorphous Hf₀.₉Al₀.₁O₁.₉₅ on Ge", "family": "amorphous insulators on silicon, germanium and other cubic channels", "design": {"channel": "Ge", "host": "Hf", "guest": "Al", "share": 0.1, "nitrogen": 0}, "what": "one cell of amorphous Hf₀.₉Al₀.₁O₁.₉₅", "formula": "Al4Hf31O68", "method": "Quenched from the melt with the learned potential PET-MAD, which also gave the vibrations, and relaxed with its cell in r²SCAN (our DFT code). The gap with vibrations is from one snapshot, so its difference from the gap at rest is noisy. A gap is at Γ. It passes over one filled level for every 20 anions, and up to as many empty ones that are spread over fewer than ten atoms. The optical permittivity is from r²SCAN in VASP.", "check_against_measurements": {"summary": "This method failed its check, against internal photoemission from one group on 12 channels and photoemission from seven groups on silicon. Between channels, a change in the insulator's conduction edge over the channel's valence edge was 0.68 eV off (root mean square), where 0.5 was allowed and predicting no change gives 0.70. A change of insulator was 0.69 eV off for electrons, against 0.64, and 0.87 for holes, against 0.92. Without silica, both were about twice as far off as predicting no change. Against internal photoemission, the conduction edges of insulators other than silica lay 0.5 eV too low on silicon, on average, and 0.5 eV too high on germanium. Barriers for holes were 0.7 eV too high on average, and Al₂O₃'s and HfO₂'s on silicon 0.9 to 2.3 eV too high. Nine of the alloy channels weren't compared, SiGe among them. The channel's gap, which the barrier for electrons subtracts, is unchecked, as are the density, the permittivity and the bonds.", "properties": {}}, "caveats": ["By our own rule, a cell is partly crystallised if its cations' strongest Bragg peak is over half a perfect crystal's. Glassy ones have 0.15 to 0.4 of it, and some lie between.", "The hybrid's gaps of these glasses can miss those of real films by about 2 eV either way. Silica's is 9.9 eV against a measured 8.9 (Afanas'ev and Stesmans, 2000)."], "quench_ps": 13.8, "partly_crystallised": false, "density_g_cm3": 8.36, "optical_permittivity_zz": 3.941, "gap_ev": {"r2scan": 4.482, "hse06": 5.574, "dielectric_dependent_pbe0": 6.365, "dielectric_dependent_pbe0_with_vibrations": 5.852}, "cations": {"Al": {"anions_around": 4.5, "median_bond_angstrom": 1.798}, "Hf": {"anions_around": 6.258, "median_bond_angstrom": 2.099}}, "largest_force_left_ev_angstrom": 0.03, "structure_from_learned_potential": {"lattice_angstrom": [[11.001, 0.0, 0.0], [0.0, 11.001, 0.0], [0.0, 0.0, 11.001]], "sites_fractional": [["Al", 0.454, 0.604, 0.7594], ["Hf", 0.9409, 0.3772, 0.2765], ["O", 0.7146, 0.5942, 0.8305], ["O", 0.8869, 0.5205, 0.1633], ["O", 0.3893, 0.0822, 0.1638], ["O", 0.5846, 0.9384, 0.7802], ["O", 0.6204, 0.4276, 0.5266], ["Hf", 0.283, 0.1549, 0.57], ["O", 0.275, 0.3036, 0.8894], ["O", 0.4117, 0.32, 0.1066], ["Al", 0.7361, 0.8273, 0.0999], ["O", 0.306, 0.0605, 0.7306], ["Hf", 0.9839, 0.465, 0.5649], ["O", 0.5554, 0.7374, 0.4415], ["Hf", 0.9692, 0.1359, 0.5334], ["Hf", 0.0485, 0.7981, 0.0431], ["Hf", 0.4417, 0.111, 0.3347], ["O", 0.6879, 0.6867, 0.0297], ["O", 0.4688, 0.5427, 0.0233], ["O", 0.7098, 0.3727, 0.8619], ["Hf", 0.4059, 0.8981, 0.1345], ["O", 0.7093, 0.7373, 0.2506], ["Hf", 0.1126, 0.0067, 0.7929], ["O", 0.694, 0.9723, 0.5393], ["O", 0.9302, 0.2118, 0.1728], ["Hf", 0.9295, 0.7738, 0.6098], ["O", 0.9866, 0.1583, 0.8935], ["O", 0.8928, 0.7982, 0.1416], ["O", 0.1227, 0.5762, 0.5107], ["O", 0.9089, 0.5204, 0.393], ["O", 0.5269, 0.9417, 0.3239], ["Al", 0.6376, 0.3682, 0.3758], ["O", 0.2876, 0.2057, 0.3782], ["Hf", 0.8063, 0.5238, 0.9802], ["O", 0.5901, 0.9071, 0.1015], ["Hf", 0.6164, 0.0493, 0.9707], ["Hf", 0.4145, 0.8518, 0.4474], ["O", 0.8515, 0.595, 0.6103], ["O", 0.348, 0.3044, 0.6192], ["O", 0.4049, 0.0353, 0.5031], ["O", 0.8661, 0.7888, 0.4315], ["Hf", 0.2055, 0.5772, 0.3459], ["Hf", 0.6634, 0.7686, 0.8514], ["O", 0.0734, 0.9571, 0.1614], ["O", 0.2553, 0.8128, 0.057], ["O", 0.0319, 0.0373, 0.4016], ["Hf", 0.0549, 0.1156, 0.0637], ["O", 0.5821, 0.5112, 0.3197], ["O", 0.4374, 0.718, 0.1723], ["O", 0.5067, 0.199, 0.9246], ["O", 0.9517, 0.9577, 0.6648], ["O", 0.3487, 0.571, 0.6372], ["Hf", 0.2168, 0.7144, 0.6228], ["O", 0.273, 0.5264, 0.1757], ["Hf", 0.5797, 0.6033, 0.1615], ["Hf", 0.0612, 0.5614, 0.861], ["O", 0.7812, 0.8072, 0.714], ["O", 0.0171, 0.9153, 0.9179], ["O", 0.5415, 0.2491, 0.3462], ["Hf", 0.7114, 0.4911, 0.6807], ["O", 0.9807, 0.3041, 0.4641], ["O", 0.2639, 0.5759, 0.854], ["Hf", 0.3074, 0.6343, 0.0353], ["O", 0.2911, 0.9087, 0.3109], ["O", 0.6667, 0.4494, 0.0838], ["O", 0.1216, 0.6263, 0.0225], ["O", 0.4226, 0.9821, 0.9602], ["O", 0.9249, 0.6641, 0.9333], ["Hf", 0.1119, 0.894, 0.3356], ["Hf", 0.3944, 0.9112, 0.7861], ["Hf", 0.7574, 0.9953, 0.7048], ["O", 0.1865, 0.2267, 0.1246], ["O", 0.7491, 0.8993, 0.9496], ["O", 0.685, 0.1529, 0.0964], ["O", 0.3169, 0.6949, 0.4368], ["O", 0.775, 0.0196, 0.2934], ["O", 0.1061, 0.4386, 0.7131], ["O", 0.8317, 0.1583, 0.6488], ["O", 0.0755, 0.7147, 0.278], ["O", 0.1105, 0.1439, 0.6413], ["O", 0.119, 0.4123, 0.2949], ["Hf", 0.2883, 0.4087, 0.7517], ["Hf", 0.3372, 0.1724, 0.9989], ["Al", 0.7784, 0.1623, 0.2212], ["Hf", 0.8531, 0.259, 0.8169], ["O", 0.7348, 0.119, 0.8451], ["O", 0.1113, 0.8243, 0.5178], ["O", 0.0536, 0.6824, 0.7151], ["O", 0.3808, 0.8184, 0.624], ["O", 0.4754, 0.4504, 0.8058], ["O", 0.3482, 0.464, 0.3874], ["Hf", 0.8877, 0.6705, 0.283], ["Hf", 0.7, 0.887, 0.3838], ["O", 0.861, 0.3786, 0.6748], ["O", 0.4719, 0.736, 0.8514], ["Hf", 0.2881, 0.3428, 0.2402], ["O", 0.5725, 0.6176, 0.6491], ["Hf", 0.5398, 0.3774, 0.967], ["Hf", 0.4863, 0.5692, 0.4834], ["O", 0.1949, 0.0653, 0.9486], ["O", 0.943, 0.422, 0.9098], ["O", 0.7706, 0.3006, 0.3151], ["O", 0.2132, 0.8491, 0.7735]]}, "structure_after_r2scan": {"lattice_angstrom": [[10.897, 0.054, -0.37], [0.054, 11.085, -0.039], [-0.37, -0.039, 11.077]], "sites_fractional": [["Al", 0.4802, 0.5992, 0.76], ["Hf", 0.9438, 0.3841, 0.2726], ["O", 0.6555, 0.5789, 0.8195], ["O", 0.8843, 0.5212, 0.1546], ["O", 0.3781, 0.0739, 0.1744], ["O", 0.5912, 0.9409, 0.7845], ["O", 0.6353, 0.4287, 0.5074], ["Hf", 0.2473, 0.1455, 0.5603], ["O", 0.3267, 0.3033, 0.8929], ["O", 0.4173, 0.3211, 0.1231], ["Al", 0.7431, 0.8142, 0.0966], ["O", 0.2996, 0.0614, 0.7262], ["Hf", 0.9812, 0.4577, 0.5608], ["O", 0.574, 0.7443, 0.4267], ["Hf", 0.9445, 0.1217, 0.517], ["Hf", 0.0601, 0.8308, 0.0492], ["Hf", 0.4381, 0.1163, 0.3456], ["O", 0.6914, 0.6762, 0.024], ["O", 0.4486, 0.5439, 0.0133], ["O", 0.7089, 0.3651, 0.8507], ["Hf", 0.4209, 0.8969, 0.1398], ["O", 0.716, 0.7344, 0.242], ["Hf", 0.1219, 0.0208, 0.7989], ["O", 0.6497, 0.9545, 0.5299], ["O", 0.9518, 0.2136, 0.189], ["Hf", 0.9256, 0.7708, 0.604], ["O", 0.9922, 0.1672, 0.8943], ["O", 0.9032, 0.8003, 0.1408], ["O", 0.1228, 0.5772, 0.5187], ["O", 0.909, 0.5232, 0.3882], ["O", 0.5241, 0.9453, 0.3169], ["Al", 0.6458, 0.3631, 0.3616], ["O", 0.2921, 0.2203, 0.3694], ["Hf", 0.7907, 0.5079, 0.9675], ["O", 0.6043, 0.9012, 0.1079], ["Hf", 0.6386, 0.039, 0.9727], ["Hf", 0.4297, 0.8569, 0.4594], ["O", 0.8473, 0.5932, 0.6058], ["O", 0.2802, 0.3065, 0.6138], ["O", 0.3941, 0.0413, 0.5029], ["O", 0.8614, 0.785, 0.4253], ["Hf", 0.2049, 0.583, 0.3635], ["Hf", 0.6843, 0.7617, 0.8442], ["O", 0.0764, 0.9767, 0.1733], ["O", 0.2547, 0.8203, 0.0642], ["O", 0.1046, 0.0609, 0.4363], ["Hf", 0.0598, 0.1317, 0.0649], ["O", 0.5916, 0.5053, 0.299], ["O", 0.441, 0.7142, 0.1707], ["O", 0.5325, 0.1922, 0.9623], ["O", 0.9212, 0.9563, 0.6242], ["O", 0.3228, 0.5904, 0.6962], ["Hf", 0.2173, 0.7281, 0.6347], ["O", 0.2556, 0.5368, 0.1843], ["Hf", 0.5794, 0.5991, 0.1425], ["Hf", 0.0386, 0.5636, 0.8568], ["O", 0.7772, 0.8089, 0.7027], ["O", 0.0166, 0.925, 0.9091], ["O", 0.5604, 0.2347, 0.356], ["Hf", 0.7108, 0.4907, 0.6675], ["O", 0.9738, 0.2972, 0.4644], ["O", 0.2238, 0.5321, 0.8988], ["Hf", 0.2854, 0.6328, 0.0451], ["O", 0.2938, 0.8933, 0.3243], ["O", 0.6536, 0.4425, 0.0681], ["O", 0.0894, 0.658, 0.0138], ["O", 0.4332, 0.983, 0.9668], ["O", 0.8698, 0.6456, 0.8812], ["Hf", 0.1204, 0.9047, 0.3472], ["Hf", 0.4019, 0.9136, 0.7914], ["Hf", 0.7431, 0.9959, 0.687], ["O", 0.1903, 0.2448, 0.1137], ["O", 0.76, 0.8864, 0.9549], ["O", 0.7383, 0.1012, 0.111], ["O", 0.3375, 0.6899, 0.4505], ["O", 0.8251, 0.0474, 0.3634], ["O", 0.0892, 0.4447, 0.7176], ["O", 0.8145, 0.1585, 0.6356], ["O", 0.0829, 0.7199, 0.2901], ["O", 0.0827, 0.1364, 0.6537], ["O", 0.1209, 0.4188, 0.3078], ["Hf", 0.2782, 0.4156, 0.7569], ["Hf", 0.352, 0.1704, 0.0151], ["Al", 0.8088, 0.1549, 0.2411], ["Hf", 0.8507, 0.2555, 0.8056], ["O", 0.7452, 0.1094, 0.8411], ["O", 0.1026, 0.8251, 0.5173], ["O", 0.0551, 0.6936, 0.7195], ["O", 0.3794, 0.8327, 0.6257], ["O", 0.4703, 0.4406, 0.7875], ["O", 0.3596, 0.4684, 0.3864], ["Hf", 0.8965, 0.6703, 0.2763], ["Hf", 0.6991, 0.8823, 0.3778], ["O", 0.8575, 0.3774, 0.6674], ["O", 0.4869, 0.7419, 0.8384], ["Hf", 0.2876, 0.3528, 0.2409], ["O", 0.5533, 0.6037, 0.6211], ["Hf", 0.5173, 0.3741, 0.9536], ["Hf", 0.5034, 0.5732, 0.4482], ["O", 0.2025, 0.0722, 0.9566], ["O", 0.9396, 0.4167, 0.9151], ["O", 0.7757, 0.3036, 0.298], ["O", 0.22, 0.8542, 0.7831]]}, "run_times": ["r²SCAN and HSE06 on the channel's crystal in our DFT code (8 atoms): 44 s on 16 vCPUs (Intel Xeon).", "melt, quench and vibrations of the glass with PET-MAD, 6 runs (103 atoms): 2,058 to 2,235 s each on 4 vCPUs (AMD EPYC).", "r²SCAN relaxation of the glass in our DFT code, 6 runs (103 atoms): 117 to 565 s each on 16 vCPUs (AMD EPYC, Intel Xeon).", "levels of the glass in our DFT code, once with HSE06 and twice with dielectric-dependent PBE0, 6 runs (103 atoms): 446 to 1,844 s each on 16 vCPUs (AMD EPYC, Intel Xeon).", "melt and quench of the insulator on the channel with PET-MAD, 10 runs (228 atoms): 587 to 1,546 s each on 16 vCPUs (AMD EPYC, Intel Xeon).", "r²SCAN relaxation of the stack in our DFT code, 10 runs (228 atoms): 401 to 792 s each on 16 vCPUs (AMD EPYC, Intel Xeon)."]}